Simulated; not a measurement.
{"formula": "SrSiO3", "space_group": "C2/c", "property": "surface energy and band edges", "of": {"face": "(1 1 0)", "termination": "half a plane of Sr, with O at 0.11 Å beneath it as cut"}, "method": {"name": "r²SCAN on a slab, with HSE06 for the band edges that are marked so", "program": "dft", "known_error": "In our tests on ten faces, ionisation energies were on average 0.4 eV off in HSE06 and 0.8 in r²SCAN, and up to 1.1 and 1.7 too low (MgO), and seven faces' affinities 0.3 and 0.4 eV off on average, and up to 0.9 and 1.2; the surface energy is untested."}, "notes": ["The band edges are the crystal's own, and leave out the face's states in the gap.", "The cut leaves half of one plane on each side, and a face that ends in a whole plane can have very different values.", "The cut breaks 13.6 Sr–O (2.46 to 2.73 Å) bonds per nm², for the two new faces together.", "The slab is bare and stoichiometric. A learned potential (PET-OMat) chose its cut and starting positions, from which r²SCAN relaxed it, with its middle held. A reconstruction may have been missed.", "The remaining notes are on the crystal's structure and ground state.", "The gap in r²SCAN is typically 20 to 30% too narrow, by our tests."], "structure": {"cell": {"a": 12.347, "b": 7.153, "c": 10.89, "beta": 111.61}, "sites": [["Sr", "4c", 0.25, 0.25, 0], ["Sr", "8f", 0.0868, 0.2404, 0.4991], ["Si", "4e", 0, 0.8315, 0.25], ["Si", "8f", 0.1239, 0.4579, 0.2462], ["O", "4e", 0, 0.3686, 0.25], ["O", "8f", 0.0472, 0.0655, 0.8893], ["O", "8f", 0.1067, 0.3105, 0.7482], ["O", "8f", 0.127, 0.4079, 0.1049], ["O", "8f", 0.2224, 0.4058, 0.3846]], "relaxed_in": "r²SCAN", "starting_structure": "a measured one from the Crystallography Open Database", "slab": {"atoms": 180, "thickness_A": 18.2, "surface_cell": {"a": 10.89, "b": 14.27, "gamma": 71.4}}}, "values": {"surface_energy_J_per_m2": 0.86, "ionisation_energy_eV": 6.1, "electron_affinity_eV": 0.77, "ionisation_energy_hse06_eV": 6.89, "electron_affinity_hse06_eV": 0.47, "gap_at_face_eV": 3.73, "filled_surface_states_above_valence_top_eV": 0.92, "empty_surface_states_below_conduction_bottom_eV": 0.67, "tensile_surface_stress_averaged_over_directions_N_per_m": -0.1, "outer_atoms_move_out_from_slab_middle_A": {"Sr": -0.19}}, "ground_state": {"method": "r²SCAN", "program": "dft", "energy_above_hull_meV_per_atom": 0, "magnetic_order": "none"}, "run_times": {"this_property": ["The learned potential PET-OMat, first guess at the structure, which DFT may not use (30 atoms): 14 s on 4 vCPUs (Intel Xeon).", "The learned potential PET-OMat, screening and relaxations of candidate slabs, 3 runs (at most 128 atoms): from 3.6 min (1 face) to 18 min (13 faces) on 16 vCPUs (AMD EPYC), summing to 27 min.", "r²SCAN relaxation in a fixed cell, 6 runs (cell with vacuum): from 3.2 min (60 atoms, 6 k-points, 6 steps) to 30 min (180 atoms, 4 k-points, 6 steps) on 16 vCPUs, summing to 78 min.", "r²SCAN single point, 10 runs: from 14 s (60 atoms, 16 k-points) to 7.5 min (150 atoms, 6 k-points, cell with vacuum) on 16 vCPUs, summing to 21 min.", "r²SCAN single point, 2 runs (30 atoms): 11 s (36 k-points) and 12 s (30 k-points) on 4 vCPUs (AMD EPYC).", "r²SCAN single point with band energies, 3 runs (cell with vacuum): from 4.2 min (90 atoms, 6 k-points, bands at 17 k-points) to 29 min (180 atoms, 4 k-points, bands at 14 k-points) on 16 vCPUs, summing to 40 min.", "r²SCAN single point with band energies, 2 runs (30 atoms, bands at 1 k-point): 7 s (15 k-points) and 8 s (18 k-points) on 4 vCPUs (AMD EPYC).", "HSE06 single point with band energies (30 atoms, 15 k-points, bands at 1 k-point): 52 s on 16 vCPUs (AMD EPYC).", "HSE06 single point, 2 runs (2 k-points, cell with vacuum): 7.4 min (90 atoms) and 20 min (120 atoms) on 32 vCPUs (AMD EPYC).", "HSE06 single point (60 atoms, 4 k-points, cell with vacuum): 45 min on 16 vCPUs (AMD EPYC).", "Together these used 71 vCPU-hours.", "These runs were for 3 cuts of its faces together."]}}